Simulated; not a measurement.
{"formula": "CuZn2In", "space_group": "P2_1/m", "property": "relaxed structure and formation energy", "method": {"name": "r²SCAN", "program": "dft", "known_error": "On alloys and other crystals with few anions or none in our tests, it missed measured formation enthalpies by 0.05 eV per atom and volumes by 1.5% on average. Its competing phases and elements may have used any of our builds. Put on one zero, their energies agreed within 0.13 meV per atom in nine of ten, but about one magnetic run in fifty ended in another state."}, "notes": ["The hull is built from a list of measured and predicted phases of these elements, in the same method. Most of those were relaxed by a learned potential and then loosely by DFT, which in a few left the potential's cell as it was.", "In our tests the cohesive energies of 22 transition metals missed by 0.4 eV per atom on average, and a compound carries its elements' errors in proportion.", "The states at the Fermi level are averaged over about 0.1 eV.", "The formation energy is relative to fcc Cu, hcp Zn and tetragonal In.", "Our list of phases has no other structure of this formula, so none was compared."], "values": {"formation_energy_eV_per_atom": 0.024, "energy_above_hull_meV_per_atom": 111, "cohesive_energy_eV_per_atom": 2.28, "band_gap_eV": 0.0, "states_at_fermi_level_per_eV_per_atom": 0.29, "unenhanced_sommerfeld_coefficient_mJ_per_K2_per_mol_of_atoms": 0.68, "density_g_per_cm3": 7.86, "volume_Å3_per_atom": 16.34, "magnetic_order": "none", "dimensions_of_bonding": 3, "is_polar": false, "nearest_neighbours_Å": {"Cu–Zn": 2.51, "Cu–In": 2.58}, "neighbours": {"Cu": "6 Zn (2 at 2.51, 2 at 2.58 and 2 at 2.59 Å) and 3 In (1 at 2.58, 1 at 2.67 and 1 at 2.70 Å)", "Zn": "3 Cu (1 at 2.51, 1 at 2.58 and 1 at 2.59 Å), 4 Zn (1 at 2.72, 1 at 2.81 and 2 at 2.85 Å) and 5 In at 2.93 to 3.16 Å", "In": "3 Cu (1 at 2.58, 1 at 2.67 and 1 at 2.70 Å) and 10 Zn at 2.93 to 3.16 Å"}, "shortest_distances_of_other_pairs_Å": {"In–In": 3.87}, "lowest_mixture_of_other_formulas": [{"formula": "Cu17Zn35", "space_group": "P1", "share_of_atoms": 0.667, "formation_energy_eV_per_atom": -0.115, "structure_is_from": "the Materials Project"}, {"formula": "In", "share_of_atoms": 0.25}, {"formula": "Cu5Zn8", "space_group": "I-43m", "share_of_atoms": 0.083, "formation_energy_eV_per_atom": -0.126, "structure_is_from": "the Materials Project"}], "energy_above_that_mixture_meV_per_atom": 111}, "structure": {"cell": {"a": 4.019, "b": 7.46, "c": 4.766, "beta": 113.86}, "sites": [["Cu", "2e", 0.235, 0.25, 0.4736], ["Zn", "4f", 0.3517, 0.5587, 0.7046], ["In", "2e", 0.9364, 0.25, 0.8827]], "relaxed_in": "r²SCAN", "before_relaxation": {"source": "a calculated one from the Alexandria database", "space_group": "P2_1/m", "cell": {"a": 4.028, "b": 7.652, "c": 4.783, "beta": 111.09}, "sites": [["Cu", "2e", 0.2282, 0.25, 0.4631], ["Zn", "4f", 0.3495, 0.5538, 0.7073], ["In", "2e", 0.9251, 0.25, 0.8785]]}}, "notes_on_the_results": {"notes": ["DFT reaches this structure both by itself and after a learned potential has taken the relaxation's first steps. No distortion of lower symmetry was looked for, except any that an order of spins or orbitals brings, so the crystal may be unstable against one.", "No lower state came from starting with parallel spins."]}, "run_times": {"relaxation_and_ground_state": ["The learned potential PET-MAD, first guess at the structure, which DFT may not use (8 atoms): 12 s on 4 vCPUs (AMD EPYC).", "r²SCAN single point, 5 runs (8 atoms): from 16 s (252 k-points, light settings) to 31 s (252 k-points, spin-polarised, light settings) on 4 vCPUs (Intel Xeon), summing to 1.9 min.", "r²SCAN relaxation, 3 runs (8 atoms): from 11 s (288 k-points, 4 steps) to 18 s (700 k-points, 8 steps) on 16 vCPUs, summing to 45 s.", "r²SCAN relaxation (8 atoms, 108 k-points, 5 steps): 32 s on 4 vCPUs (Intel Xeon).", "r²SCAN single point with band energies (8 atoms, 360 k-points, bands at 492 k-points): 10 s on 16 vCPUs (AMD EPYC).", "Together these used 25 vCPU-minutes."]}}